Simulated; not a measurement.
{"formula": "ZnCr2S4", "space_group": "Fd-3m", "property": "relaxed structure and ground state", "method": {"name": "r²SCAN+rVV10", "program": "dft", "in_general": "The crystal is relaxed with density functional theory in a plane-wave PAW code, using r²SCAN+rVV10, with spin. That is r²SCAN, a meta-GGA functional, with the nonlocal rVV10 term for dispersion forces. DFT starts from a learned potential's guess (PET-MAD or PET-OMat) where that lies near the starting structure, and from the starting structure too where the guess goes far. A few collinear magnetic orders are tried wherever a moment survives, and the relaxation keeps the starting symmetry unless such an order lowers it. All this is at 0 K, for perfectly ordered crystals, without zero-point energy, spin–orbit coupling or a Hubbard U."}, "caution": "Some of these results are doubtful; see the notes after them.", "structure": {"origin_choice": 2, "cell": {"a": 9.967}, "sites": [["Zn", "8a", 0.125, 0.125, 0.125], ["Cr", "16d", 0.5, 0.5, 0.5], ["S", "32e", 0.2594, 0.2594, 0.2594]], "relaxed_in": "r²SCAN+rVV10", "starting_structure": "a measured one from the Crystallography Open Database", "before_relaxation": {"space_group": "Fd-3m", "origin_choice": 2, "cell": {"a": 9.974}, "sites": [["Zn", "8a", 0.125, 0.125, 0.125], ["Cr", "16d", 0.5, 0.5, 0.5], ["S", "32e", 0.2596, 0.2596, 0.2596]]}}, "values": {"volume_Å3_per_atom": 17.68, "density_g_per_cm3": 3.99, "formation_energy_eV_per_atom": -1.079, "cohesive_energy_eV_per_atom": 4.15, "band_gap_eV": 0.88, "least_direct_gap_eV": 1.02, "magnetic_order": "ferromagnetic", "net_spin_moment_μB_per_formula_unit": 6.0, "largest_atomic_spin_moment_μB": 2.76}, "measured": ["Measured at an unlisted temperature: a = 9.974 Å (Wittlinger et al., Physics and Chemistry of Minerals, 1997; COD 9006521). The relaxed volume is 0.2% smaller. In the measured cell, the relaxed fractional coordinates put every atom within 0.01 Å of its measured place."], "notes_on_the_results": {"notes": ["Relaxed ZnCr₂S₄: space group Fd-3m, 14 atoms in the primitive cell, 17.68 Å³ per atom, 3.99 g/cm³", "Neighbours: Zn has 4 S at 2.32 Å [ZnS₄ tetrahedron]. Cr has 6 S at 2.40 Å [CrS₆ octahedron, angles 85 to 95°]. S has 1 Zn at 2.32 Å and 3 Cr at 2.40 Å. The shortest Cr–Cr distance is 3.52 Å.", "Formation energy: −1.079 eV per atom, from hcp Zn (space group P6_3/mmc), antiferromagnetic bcc Cr (space group Im-3m) and orthorhombic S₈ (space group Fddd).", "Magnetism: undecided, since the lowest states are too close to rank with confidence. One has opposed spins and no net moment, and the results here are for another, which is ferromagnetic, with a net moment of 6.00 μB per formula unit (μ₀M = 0.565 T). The moments within atomic spheres, whose radii are about 0.4 of each atom's shortest bond and so grow with it, are Cr 2.76, S −0.05 μB.", "No state is clearly lower than this one, of those found from six collinear starts. On the structure relaxed from parallel spins, rougher runs with fewer k-points give the states these energies in meV per Cr, by the share of Cr–Cr pairs that are opposed: parallel, 0; 1/3 at 3.52 Å and 2/3 at 6.10 Å, +2.0; 2/3 at 3.52 Å and 1/3 at 6.10 Å, +15.1; half at 3.52 Å and half at 6.10 Å, +17.9. With each relaxed and with the full k-points, the best other state lies 0.3 meV per Cr lower. That is within these runs' error, and here parallel spins are shown. The gap depends on the order: in r²SCAN+rVV10 and on the same k-points, the other state, with opposed spins and no net moment, has a gap that is 0.67 eV wider. The list leaves out further states, from +24 up.", "Band gap (r²SCAN+rVV10): 0.88 eV, from the top of the valence bands at a point near k = (0.43, 0.43, 0) in the majority spin to the bottom of the conduction bands at Γ in the other. The least direct gap within one spin is 1.02 eV, at Γ. Here k is in the reciprocal axes of the conventional cell."]}, "run_times": {"this_calculation": ["r²SCAN+rVV10 single point, 6 runs (14 atoms): from 6 s (4×4×4 k-mesh, light settings) to 24 s (6×6×6 k-mesh, spin-polarised) on 4 vCPUs (Intel Xeon), summing to 76 s.", "r²SCAN+rVV10 single point, 3 runs (28 atoms, spin-polarised): from 6 s (32 k-points, light settings) to 25 s (108 k-points) on 16 vCPUs, summing to 37 s.", "r²SCAN+rVV10 relaxation, 2 runs (spin-polarised): 7 s (14 atoms, 4×4×4 k-mesh, 5 steps) and 12 s (28 atoms, 36 k-points, 4 steps) on 16 vCPUs.", "r²SCAN+rVV10 single point with band energies, 2 runs (14 atoms, 6×6×6 k-mesh, spin-polarised): 10 s (bands at 9 k-points) and 11 s (bands at 30 k-points) on 16 vCPUs.", "Together these used 26 vCPU-minutes."]}}